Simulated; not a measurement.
{"formula": "Ba2InRuO6", "space_group": "P-3m1", "property": "core-level binding energy in X-ray photoemission", "of": {"line": "Ba 3d5/2"}, "method": {"name": "HSE06 without the valence electrons' spin–orbit coupling, with a core electron taken out of one atom in a supercell of 120 atoms, and the valence electrons relaxed (ΔSCF)", "program": "dft", "known_error": "In our tests without moments, this calculation in HSE06 put 15 measured lines of elements past Ti too low by 0.4 to 2.8 eV, and in our runs it put the 3d lines of Ba and Cs about 5 eV below estimates that add r²SCAN's shift to the metal's measured line, so only differences between one element's crystals should be set against measurements."}, "notes": ["The spins were started in the crystal's antiferromagnetic order.", "Counted from the valence band's top, an energy tells as much of that top as of the atom's charge, and a spectrum that is counted from the Fermi level would lie higher.", "The sites of Ba are numbered as the structure lists them, and a value without a site is the mean over its atoms.", "The energies are the calculation's own, with no measured line to set their scale. In the supercell, the DFT code's search for a lower state of the electrons was off. Satellites, vibrations and surfaces are left out.", "The remaining notes are on the crystal's structure and ground state.", "A real form can lie above another if it is made at high pressure or temperature. DFT can also misrank two forms, as r²SCAN puts rutile above anatase, and hcp Co above bcc.", "r²SCAN can choose the wrong magnetic order, or give one to a crystal that really has none."], "caution": "The crystal's structure or ground state is in some doubt; see the notes after the results.", "structure": {"cell": {"a": 5.862, "c": 14.509}, "sites": [["Ba", "2c", 0, 0, 0.2473], ["Ba", "2d", "1/3", "2/3", 0.0946], ["Ba", "2d", "1/3", "2/3", 0.4019], ["In", "1a", 0, 0, 0], ["In", "2d", "1/3", "2/3", 0.6514], ["Ru", "1b", 0, 0, 0.5], ["Ru", "2d", "1/3", "2/3", 0.8431], ["O", "6i", 0.1561, 0.8439, 0.5778], ["O", "6i", 0.1728, 0.8272, 0.9155], ["O", "6i", 0.513, 0.487, 0.2427]], "relaxed_in": "r²SCAN", "starting_structure": "a measured one from the Crystallography Open Database"}, "values": {"binding_energy_from_the_valence_band_top_eV": 773.7, "binding_energy_from_the_valence_band_top_by_site_eV": {"Ba1": 773.56, "Ba2": 773.43, "Ba3": 774.11}, "counted_from": "the valence band's top"}, "ground_state": {"method": "r²SCAN", "program": "dft", "energy_above_hull_meV_per_atom": 29, "magnetic_order": "antiferromagnetic"}, "notes_on_the_results": {"notes": ["The same calculation in plain r²SCAN gives a mean of 777.54 eV. Part of that difference is the core's own, and alike in all of the element's crystals.", "The hole leaves the supercell charged. The DFT code adds 0.27 eV for its periodic images, with the electrons' permittivity of 5.9 to 6.3 that it gives in PBEsol+U.", "The remaining notes are on the crystal's structure and ground state.", "The crystal lies 29 meV per atom above another structure of this formula, one from Alexandria in space group Fm-3m.", "Without a U, the gap in r²SCAN of a compound with moments on an open d shell can be several times too narrow.", "The ground state leaves out spin–orbit coupling, which is strong on Ru, and can change or remove the moments, and with them the order and any gap."]}, "run_times": {"this_property": ["HSE06 single point (60 atoms, 18 k-points, spin-polarised): 2.5 min on 16 vCPUs (AMD EPYC).", "PBEsol+U DFPT permittivity and Born charges with their ground state (60 atoms, 24 k-points, 64-point k-mesh for the field's response in a reduced basis, spin-polarised): 51 min on 32 vCPUs (Intel Xeon).", "pydefect, image-charge correction: 2 s on 4 vCPUs (AMD EPYC).", "HSE06 ΔSCF core-level binding energy from a ground state and a core-hole run, 3 runs (120 atoms, 9 k-points, spin-polarised): 2.4 to 3.7 h each on 32 vCPUs, summing to 8.9 h.", "r²SCAN single point (60 atoms, 18 k-points, spin-polarised): 24 s on 16 vCPUs (AMD EPYC).", "r²SCAN ΔSCF core-level binding energy from a ground state and a core-hole run, 3 runs (120 atoms, 9 k-points, spin-polarised): 8.8 to 12 min each on 16 vCPUs (AMD EPYC), summing to 32 min.", "Together these used 321 vCPU-hours."]}}